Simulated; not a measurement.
{"formula": "KCaCoH6", "space_group": "F-43m", "property": "Bader charges", "method": {"name": "r²SCAN, with Bader's analysis of the density", "program": "our DFT code", "known_error": "In our tests on over 100 crystals, our DFT code's and VASP's mean charges of an element differed by 0.01 e in the median, and by about 0.3 e at most, in perchlorates, where our DFT code's match a calculation with all the electrons."}, "notes": ["A Bader charge is not an oxidation state: in a salt it's usually smaller, and in an alloy it also counts how the atoms share the space.", "Our own script averages the atoms' charges, and gives any maximum of the density on a bond between two like atoms of a non-metal or metalloid to those atoms.", "The remaining notes are on the crystal's structure and ground state.", "The gap in r²SCAN is typically 20 to 30% too narrow, by our tests."], "structure": {"cell": {"a": 7.309}, "sites": [["K", "4a", 0, 0, 0], ["Ca", "4b", 0.5, 0.5, 0.5], ["Co", "4c", 0.25, 0.25, 0.25], ["H", "24g", 0.039, 0.25, 0.25]], "relaxed_in": "r²SCAN", "starting_structure": "a calculated one, made by putting other elements into a structure from the Materials Project or the Crystallography Open Database and relaxing it with the learned potential PET-OMat"}, "values": {"mean_charges_e": {"K": 0.76, "Ca": 1.58, "Co": 0.39, "H": -0.45}, "mean_basin_volumes_Å3": {"K": 17.1, "Ca": 14.5, "Co": 11.0, "H": 9.2}}, "ground_state": {"method": "r²SCAN", "program": "our DFT code", "energy_above_hull_meV_per_atom": 0, "magnetic_order": "none"}, "run_times": {"this_property": ["Our DFT code, r²SCAN single point with Bader charges (9 atoms, 7×7×7 k-mesh): 9 s on 4 vCPUs (Intel Xeon)."]}}